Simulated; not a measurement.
{"formula": "RuO2", "space_group": "Pa-3", "property": "relaxed structure and ground state", "method": {"name": "BEEF-vdW", "program": "VASP 6.6.1", "in_general": "The crystal is relaxed with density functional theory in VASP, a plane-wave PAW code, using BEEF-vdW, a nonlocal van der Waals functional that was trained on molecules, solids and surfaces, with spin. DFT starts from a learned potential's guess (PET-MAD or PET-OMat) where that lies near the starting structure, and from the starting structure too where the guess goes far. A few collinear magnetic orders are tried wherever a moment survives, and the relaxation keeps the starting symmetry unless such an order lowers it. All this is at 0 K, for perfectly ordered crystals, without zero-point energy, spin–orbit coupling or a Hubbard U. VASP gives the energies, forces and stresses, and our own optimiser moves the atoms and the cell, with the stress corrected for the finite cutoff."}, "structure": {"cell": {"a": 4.901}, "sites": [["Ru", "4a", 0, 0, 0], ["O", "8c", 0.351, 0.351, 0.351]], "relaxed_in": "BEEF-vdW", "starting_structure": "a calculated one from the Materials Project", "before_relaxation": {"space_group": "Pa-3", "cell": {"a": 4.842}, "sites": [["Ru", "4a", 0, 0, 0], ["O", "8c", 0.3509, 0.3509, 0.3509]]}}, "values": {"volume_Å3_per_atom": 9.81, "density_g_per_cm3": 7.51, "formation_energy_eV_per_atom": -0.923, "band_gap_eV": 0.0, "magnetic_order": "none"}, "notes_on_the_results": {"notes": ["Relaxed RuO₂: space group Pa-3, 12 atoms in the primitive cell, 9.81 Å³ per atom, 7.51 g/cm³", "Neighbours: Ru has 6 O at 2.01 Å [RuO₆ octahedron, angles 82 to 98°]. O has 3 Ru at 2.01 Å. The shortest Ru–Ru distance is 3.47 Å.", "Formation energy: −0.923 eV per atom, from hcp Ru (space group P6_3/mmc) and O₂ molecules.", "Magnetism: no moments. No lower state came from starting with parallel or opposed spins.", "Band gap (BEEF-vdW): none, so it is a metal. The density of states at the Fermi level, averaged over about 0.1 eV, is 0.49 per eV per atom."]}, "run_times": {"this_calculation": ["VASP, BEEF-vdW single point, 6 runs (12 atoms): from 20 s (108 k-points, light settings) to 2.5 min (108 k-points, spin-polarised, light settings) on 16 vCPUs, summing to 6.7 min.", "VASP, BEEF-vdW single point, 3 runs (24 atoms, spin-polarised, light settings): from 2.5 min (4×4×4 k-mesh) to 4.4 min (64 k-points) on 32 vCPUs, summing to 10 min.", "The learned potential PET-OMat, finite-difference Hessian to precondition DFT's relaxation (12 atoms): 12 s on 4 vCPUs (Intel Xeon).", "VASP, BEEF-vdW relaxation (12 atoms, 250 k-points, 3 steps): 2.1 min on 16 vCPUs (AMD EPYC).", "VASP, BEEF-vdW single point with band energies (12 atoms, 432 k-points, bands at 69 k-points): 72 s on 16 vCPUs (Intel Xeon).", "Together these used 8.1 vCPU-hours."]}}